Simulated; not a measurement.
{"formula": "AgCuHgSiS4", "space_group": "I-4", "property": "spin–orbit splittings at the band edges", "method": {"name": "r²SCAN with spin–orbit coupling", "program": "dft", "known_error": "In our tests on 11 semiconductors with no atom heavier than tellurium, r²SCAN's split-off energies were typically 5% under the measured ones (in Carrier and Wei, arXiv:cond-mat/0403409), while its gaps are usually too narrow, and its spin splittings have had only one test against measurement (Sakano et al., arXiv:1205.3005)."}, "notes": ["The bands, and so the gap, were made self-consistent with spin–orbit coupling, with no atom moved.", "The remaining notes are on the crystal's structure and ground state.", "r²SCAN puts Cu's and Ag's filled d levels too high, so such a compound's gap is typically 0.6 to 1.1 eV too narrow, and can close."], "caution": "Some of these results are doubtful; see the notes after them.", "structure": {"cell": {"a": 5.574, "c": 10.658}, "sites": [["Ag", "2a", 0, 0, 0], ["Cu", "2b", 0, 0, 0.5], ["Hg", "2c", 0, 0.5, 0.25], ["Si", "2d", 0, 0.5, 0.75], ["S", "8g", 0.1969, 0.2662, 0.6278]], "relaxed_in": "r²SCAN", "starting_structure": "a calculated one from the Open Quantum Materials Database"}, "values": {"r²SCAN_gap_without_the_coupling_eV": 0.62, "r²SCAN_gap_with_the_coupling_eV": 0.59, "valence_top_at": "Γ", "conduction_bottom_at": "Γ", "valence_spin_splitting_meV": 1, "valence_spin_splitting_coefficient_α_eV_Å": 0.1, "conduction_spin_splitting_meV": 0, "conduction_spin_splitting_coefficient_α_eV_Å": "under 0.05"}, "ground_state": {"method": "r²SCAN", "program": "dft", "energy_above_hull_meV_per_atom": 7, "magnetic_order": "none"}, "notes_on_the_results": {"notes": ["r²SCAN's gap with the coupling, 0.59 eV, is well under HSE06's with spin–orbit coupling, 1.45, which can make the spin splittings many times too large.", "Without the coupling, the valence edge at Γ has three levels within 227 meV. With it, the second pair of levels there lies 51 meV lower than the first, and the third 254 meV lower. The closest fit to one threefold level has a split-off energy of 69 meV. That doesn't count as a value, since unrelated levels can fit an energy so far under their spread by chance.", "Without the coupling, the conduction edge isn't a threefold level that lies clear of the other bands, so it gets no split-off energy.", "Spins at the valence edge: the band's two branches lie within 1 meV of each other. Near Γ they part by 2αk, with a linear coefficient α of 0.10 eV Å across [0 0 1] and next to nothing along it. The two branches carry next to no spin. What they have is about 2% of a full spin, and its share on one axis, 50%, doesn't count.", "Spins at the conduction edge: the band's two branches lie within 1 meV of each other. Near Γ they have no splitting that is linear in k, or one with a coefficient under 0.05 eV Å."]}, "run_times": {"this_property": ["r²SCAN+SOC single point with band energies (8 atoms, 5×5×5 k-mesh, with a search for the band edges): 96 s on 16 vCPUs (Intel Xeon)."]}}